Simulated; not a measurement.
{"formula": "Mg2TiRh4Ge", "space_group": "P4/mmm", "property": "electric field gradients and quadrupole couplings", "method": {"name": "r²SCAN", "program": "dft", "known_error": "In our tests on 74 crystals, 83 quadrupole couplings of various elements lay typically 10% from the measured ones, and within 25% four times in five, though small ones can be far off."}, "notes": ["The gradients are for atoms at rest. Vzz is the tensor's principal value of largest size. A coupling is the size of eQVzz/h, for the isotope's tabulated quadrupole moment Q (Stone, IAEA, INDC(NDS)-0833, 2021). A site's number counts its element's sites in the structure's order."], "caution": "Some of these results are doubtful; see the notes after them.", "structure": {"cell": {"a": 4.282, "c": 6.177}, "sites": [["Mg", "1a", 0, 0, 0], ["Mg", "1d", 0.5, 0.5, 0.5], ["Ti", "1b", 0, 0, 0.5], ["Rh", "4i", 0, 0.5, 0.2458], ["Ge", "1c", 0.5, 0.5, 0]], "relaxed_in": "r²SCAN", "starting_structure": "a calculated one from the Open Quantum Materials Database"}, "values": {"sites": {"Mg1": {"Vzz_1e21_V_per_m2": -0.82, "asymmetry": 0.0, "isotope": "25Mg", "quadrupole_coupling_size_MHz": 3.93, "highest_NQR_line_MHz": 1.18}, "Mg2": {"Vzz_1e21_V_per_m2": 1.03, "asymmetry": 0.0, "isotope": "25Mg", "quadrupole_coupling_size_MHz": 4.94, "highest_NQR_line_MHz": 1.48}, "Ti": {"Vzz_1e21_V_per_m2": 0.65, "asymmetry": 0.0, "Vzz_axis": "along c", "isotope": "49Ti", "quadrupole_coupling_size_MHz": 3.88, "highest_NQR_line_MHz": 0.831}, "Rh": {"Vzz_1e21_V_per_m2": 2.76, "asymmetry": 0.56}, "Ge": {"Vzz_1e21_V_per_m2": 0.0}}}, "ground_state": {"method": "r²SCAN", "program": "dft", "energy_above_hull_meV_per_atom": 1, "magnetic_order": "none"}, "notes_on_the_results": {"notes": ["At Ge, Vzz is under 0.005 in size, and is counted as zero.", "At Mg1, Mg2 and Rh, a coarser mesh of k-points may change the gradient by up to a quarter, or by 0.04 × 10²¹ V/m² where it is small."]}, "run_times": {"this_property": ["r²SCAN single point with electric field gradients (8 atoms, 3,528 k-points): 15 s on 16 vCPUs (AMD EPYC).", "r²SCAN single point with electric field gradients (8 atoms, 1,694 k-points): 22 s on 4 vCPUs (AMD EPYC).", "Together these used 5.5 vCPU-minutes."]}}